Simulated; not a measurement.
{"formula": "Y2Co2Si", "space_group": "C2/c", "property": "magnetic ordering temperature, exchange couplings and magnons", "method": {"name": "r²SCAN linear response, with a classical Monte Carlo", "program": "The DFT code and UppASD 6.0.2"}, "notes": ["The spins are turned slightly, with all the electrons free to relax, and the energy is mapped on E = −Σ J e·e over pairs of unit vectors, so a positive J favours parallel spins.", "The Curie–Weiss temperature is much rougher than an ordering temperature, and can have the wrong sign where couplings compete.", "A coupling's neighbours are the number of such pairs that an atom of its first site has, on average.", "The remaining notes are on the crystal's structure and ground state.", "r²SCAN puts the magnetic metals Cr, Fe and Co too low in energy beside many of their compounds, so one that has been made can seem unstable, most of all where that element is among its competing phases.", "r²SCAN can give a metal moments that are too large, or that the real one lacks, and can choose the wrong order."], "caution": "Some of these results are doubtful; see the notes after them.", "structure": {"cell": {"a": 8.992, "b": 5.416, "c": 7.482, "beta": 103.21}, "sites": [["Y", "8f", 0.1485, 0.1409, 0.1474], ["Co", "8f", 0.1387, 0.3607, 0.5025], ["Si", "4e", 0, 0.6171, 0.25]], "relaxed_in": "r²SCAN", "starting_structure": "a calculated one from the Alexandria database"}, "values": {"neel_temperature_K": 177, "mean_field_temperature_K": 415, "curie_weiss_temperature_K": 83, "model_keeps_the_order": true, "magnon_bandwidth_meV": 659, "mean_spins_with_what_they_induce_μB": {"Co": 0.56}, "chief_couplings": [{"pair": "Co–Co", "distance_Å": 2.34, "neighbours": 1, "spins": "parallel", "J_meV": 70.9}, {"pair": "Co–Co", "distance_Å": 2.91, "neighbours": 1, "spins": "parallel", "J_meV": -2.6}, {"pair": "Co–Co", "distance_Å": 4.03, "neighbours": 3, "spins": "opposed", "J_meV": -10.9}, {"pair": "Co–Co", "distance_Å": 4.65, "neighbours": 2, "spins": "opposed", "J_meV": 1.3}, {"pair": "Co–Co", "distance_Å": 5.25, "neighbours": 2, "spins": "parallel", "J_meV": -2.3}, {"pair": "Co–Co", "distance_Å": 5.25, "neighbours": 2, "spins": "parallel", "J_meV": 0.0}, {"pair": "Co–Co", "distance_Å": 5.39, "neighbours": 2, "spins": "opposed", "J_meV": -1.8}]}, "ground_state": {"method": "r²SCAN", "program": "dft", "energy_above_hull_meV_per_atom": 88, "magnetic_order": "antiferromagnetic"}, "notes_on_the_results": {"notes": ["In this calculation it is a metal. The moment on Y (0.15 μB) counts as induced, and not as a spin. Induced moments are by Hirshfeld's partitioning.", "All of one atom's couplings add up to: Co +107 meV. In such a sum each counts as positive where it favours this order. The model fades them out between 12 and 24 Å, and each sum is of the faded ones, though the chief couplings are given whole. In the model, parallel spins lie 43 meV per spin above this order, with the structure held.", "In the model this order is stable against every small turn, so no spiral, canting or other order lies lower.", "Moments this small change their size as they turn, which the model leaves out, so the temperatures may be wrong by a factor of two or more.", "The magnons are from linear spin-wave theory without anisotropy, and long waves travel at 86 km/s in the fastest direction and 38 in the slowest. But the long waves depend too much on distant couplings for that to be given as a value. The higher magnons would be broadened by the electrons' spin flips. The model holds these small moments at a fixed size, so its magnons may be far off.", "The response is on a k-mesh of 605 points, with a smearing of 0.1 eV.", "A metal's distant couplings converge slowly. In our test on 142 metals of up to 16 atoms, by the force theorem, a k-mesh 1.5 times as fine, with the couplings faded out by 36 Å, changed the mean-field temperature by a median 1%. It changed those stiffnesses and magnon speeds that we would give as values by a median 3%, and one in ten by over 14%, and it reversed the order's stability against small turns in 9 of the metals."]}, "run_times": {"this_property": ["r²SCAN single point (10 atoms, 96 k-points, spin-polarised, light settings): 10 s on 16 vCPUs (AMD EPYC).", "r²SCAN single point with exchange couplings (10 atoms, 605 k-points, spin-polarised): 28 min on 16 vCPUs (Intel Xeon).", "UppASD, classical Heisenberg Monte Carlo temperature scan with the model's ground state and spin waves (4 spins and 2,654 couplings per cell, supercells of some thousands of spins): 4.2 min on 4 vCPUs (AMD EPYC).", "Together these used 7.9 vCPU-hours."]}}